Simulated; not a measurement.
{"formula": "Y6PdSe3S2", "space_group": "C2/m", "property": "orbital make-up of the electronic states", "method": {"name": "r²SCAN, with Löwdin's projections of the states", "program": "our DFT code", "known_error": "In our tests on 61 crystals, our DFT code and VASP agreed within 0.05 eV on a centre and 1 point on a share nine times in ten, but another choice of orbitals often changes a share by 10 to 60% of itself, and typically moves a centre by 0.1 eV, or by 0.3 for an early metal's d and 0.7 for a metal's p."}, "notes": ["Our DFT code projects the states on free atoms' orbitals, made orthogonal by Löwdin's method, and our own script averages over energy, so counts and shares are approximate.", "A shell's centre is the mean energy of the middle 80% of its filled states, over all its element's atoms, and its marks are the means around their 10% and 90% points. Its count includes its share of the bonds, so a formally empty shell has one too.", "Energies are from the Fermi level, and states are counted down to −12 eV, or −17 for Y 4d, Se 4p and S 3p. A shell may have gaps between its marks, so its centre is a mean and needn't be a level. Weight in a distant band can pull a mark far out, and the centre too.", "Densities of states are of both spins, and are converged to about 5%, except beside narrow peaks and in dips. Those at the Fermi level are averaged over about 0.1 eV, so beside a steep edge they take in its tail.", "The rest of the states lies in shells that aren't named, such as most elements' outer s, or in no orbital, as between the atoms. Most metals' empty p shells aren't projected on, so their neighbours' counts and shares take in part of that weight.", "The d shell of Y is wide enough to take in part of the neighbours' states, so its weight in the filled states and at the Fermi level can be too high.", "These states are calculated without spin–orbit coupling, which would split Se 4p."], "structure": {"cell": {"a": 17.702, "b": 3.974, "c": 8.148, "beta": 103.7}, "sites": [["Y", "4i", 0.1652, 0, 0.0951], ["Y", "4i", 0.1704, 0, 0.5724], ["Y", "4i", 0.4966, 0, 0.7606], ["Pd", "2a", 0, 0, 0], ["Se", "2c", 0, 0, 0.5], ["Se", "4i", 0.3316, 0, 0.169], ["S", "4i", 0.3311, 0, 0.6633]], "relaxed_in": "r²SCAN", "starting_structure": "a calculated one from the Alexandria database"}, "values": {"filled_shells": {"Y 4d": {"electrons_per_atom": 2.1, "centre_eV": null, "lower_mark_eV": null, "upper_mark_eV": -0.3}, "Pd 4d": {"electrons_per_atom": 9.2, "centre_eV": -3.75, "lower_mark_eV": -4.4, "upper_mark_eV": -3.5}, "Se 4p": {"electrons_per_atom": 4.6, "centre_eV": -4.9, "lower_mark_eV": -6.1, "upper_mark_eV": -3.8}, "S 3p": {"electrons_per_atom": 4.6, "centre_eV": -5.49, "lower_mark_eV": -6.4, "upper_mark_eV": -4.4}}, "states_at_the_fermi_level_per_eV_per_atom": 0.41, "mean_states_per_eV_per_atom_in_ranges_from_the_fermi_level": {"−1.5 to 0 eV": 0.33, "−0.3 to 0 eV": 0.42, "0 to 0.3 eV": 0.51, "0 to 1.5 eV": 0.56}, "shares_at_the_fermi_level_percent": {"Y 4d": 77, "Se 4p": 5, "Pd 4d": 2, "S 3p": 2, "the rest": 14}, "states_at_the_fermi_level_per_eV_per_atom_of_its_element": {"Y 4d": 0.63, "Pd 4d": 0.093, "Se 4p": 0.082, "S 3p": 0.046}}, "ground_state": {"method": "r²SCAN", "program": "our DFT code", "energy_above_hull_meV_per_atom": 17, "magnetic_order": "none"}, "notes_on_the_results": {"notes": ["Part of Y 4d lies far down, among the s bands, which pull its lower mark down to −9.8 eV, and can pull its centre too, which comes out at −3.41 eV, so neither is given as a value.", "Within 1.5 eV of the Fermi level the density of states, per eV and atom and averaged over about 0.1 eV, is highest (0.76) at +1.40 eV. Within 1.5 eV of the Fermi level it is lowest (0.028) at the lower end of that range."]}, "run_times": {"this_property": ["Our DFT code, r²SCAN single point with density of states (12 atoms, 405 k-points, 2,601-point k-mesh for the density of states): 89 s on 16 vCPUs (AMD EPYC)."]}}